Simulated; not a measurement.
{"formula": "Ag2GeS3", "space_group": "Cmc2_1", "property": "spontaneous polarisation and its reversal", "method": {"name": "r²SCAN, by the Berry phase along a path from a relaxed non-polar structure, at 0 K", "program": "The DFT code, with our own scripts for that structure, the path, the branch and the barrier", "known_error": "No measurement tests this route's polarisation, but those of 22 ferroelectric phases were typically 28% from the measured ones in our tests."}, "notes": ["The polarisation by this route is the change from the reference, a non-polar structure halfway to the reversed crystal, on the one branch that the Berry phase follows over 7 points of a path from there to the crystal, which are interpolated and not relaxed. It is the charge that this route carries, and one that moves other atoms, or turns whole molecules, can give another size or the opposite sign.", "The reference was relaxed with its symmetry held, and is given with its own axes, origin and order of sites.", "The shifts of the crystal's sites run from the reference to the crystal, and are measured from the mean of the S atoms.", "The reference is the top of the path. Another route could be easier.", "The ideal field comes from the path's steepest slope of the energy against the polarisation, with the whole crystal turning over at once. Real crystals switch at far lower fields, by moving the walls between domains, if they don't break down first.", "References were sought only in the crystal's primitive cell. An antipolar order that needs a larger cell wasn't tried, and could lie far lower, even below the crystal.", "The remaining notes are on the crystal's structure and ground state.", "r²SCAN puts Cu's and Ag's filled d levels too high, so such a compound's gap is typically 0.6 to 1.1 eV too narrow, and can close."], "caution": "Some of these results are doubtful; see the notes after them.", "structure": {"cell": {"a": 11.823, "b": 7.039, "c": 6.45}, "sites": [["Ag", "8b", 0.1553, 0.1472, 0], ["Ge", "4a", 0, 0.3411, 0.4718], ["S", "4a", 0, 0.3587, 0.8354], ["S", "8b", 0.1563, 0.196, 0.389]], "relaxed_in": "r²SCAN", "starting_structure": "a calculated one from the Materials Project"}, "values": {"spontaneous_polarisation_μC_per_cm2": null, "switching_barrier_upper_bound_meV_per_atom": 127, "polar_well_depth_upper_bound_meV_per_atom": 127, "ideal_switching_field_upper_bound_MV_per_cm": 32.0, "polarisation_by_this_route_μC_per_cm2": 50.1, "its_components_along_the_axes_μC_per_cm2": {"c": 50.1}, "quanta_between_branches_μC_per_cm2": {"c": 38.5}, "shifts_along_the_polarisation_Å": {"Ag": 0.83, "Ge": 0.65, "S1": -0.23, "S2": 0.12}, "reference_band_gap_eV": 0.69, "reference_energy_above_the_crystal_meV_per_atom": 127, "reference_structure": {"space_group": "Cmcm", "cell": {"a": 12.482, "b": 7.341, "c": 5.807}, "sites": [["Ag", "8g", 0.1696, 0.1526, 0.25], ["Ge", "4c", 0, 0.6629, 0.25], ["S", "4c", 0, 0.3628, 0.25], ["S", "8g", 0.1508, 0.8107, 0.25]]}}, "ground_state": {"method": "r²SCAN", "program": "dft", "energy_above_hull_meV_per_atom": null, "magnetic_order": "none"}, "notes_on_the_results": {"notes": ["The polarisation is given as this route's and not as the crystal's, since the route breaks covalent bonds of Ge and S, and so doesn't show that a field could reverse the crystal.", "The path has a gap at every point that was calculated."]}, "run_times": {"this_property": ["r²SCAN relaxation, 2 runs (12 atoms, 72 k-points): 12 s (2 steps) and 88 s (16 steps) on 16 vCPUs (AMD EPYC).", "r²SCAN single point (12 atoms, 175 k-points): 14 s on 4 vCPUs (AMD EPYC).", "r²SCAN single point with band energies (12 atoms, 96 k-points, bands at 97 k-points): 12 s on 16 vCPUs (Intel Xeon).", "r²SCAN single point with band energies, 4 runs (12 atoms, 96 k-points): from 9 s (bands at 7 k-points) to 14 s (bands at 14 k-points) on 4 vCPUs (AMD EPYC), summing to 44 s.", "r²SCAN single point with Berry-phase polarisation, 7 runs (12 atoms, 150 k-points): 32 to 56 s each on 4 vCPUs (AMD EPYC), summing to 5.8 min.", "Together these used 57 vCPU-minutes."]}}